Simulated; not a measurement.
{"formula": "C13H17BrO3", "space_group": "P2_1", "property": "orbital make-up of the electronic states", "method": {"name": "r²SCAN+rVV10, with Löwdin's projections of the states", "program": "our DFT code", "known_error": "In our tests on 61 crystals, our DFT code and VASP agreed within 0.05 eV on a centre and 1 point on a share nine times in ten, but another choice of orbitals often changes a share by 10 to 60% of itself, and typically moves a centre by 0.1 eV, or by 0.3 for an early metal's d and 0.7 for a metal's p."}, "notes": ["Our DFT code projects the states on free atoms' orbitals, made orthogonal by Löwdin's method, and our own script averages over energy, so counts and shares are approximate.", "A shell's centre is the mean energy of the middle 80% of its filled states, over all its element's atoms, and its marks are the means around their 10% and 90% points. Its count includes its share of the bonds, so a formally empty shell has one too.", "What a shell has below the lowest energy that is counted, as in the 2s bands of N, O and F, is left out, so its count can be short.", "Energies are from the valence-band top, and states are counted down to −12 eV. A shell may have gaps between its marks, so its centre is a mean and needn't be a level. Weight in a distant band can pull a mark far out, and the centre too.", "The shares of the highest filled and the lowest empty state are means over any states that are degenerate with them. Those within 0.3 eV can differ, since a flatter band nearby can outweigh that state.", "The rest of the states lies in shells that aren't named, such as most elements' outer s, or in no orbital, as between the atoms.", "These states are calculated without spin–orbit coupling, which would split Br 4p.", "The remaining notes are on the crystal's structure and ground state.", "In a crystal of molecules, the gap in r²SCAN+rVV10 was typically 35 to 45% narrower than by G₀W₀ in our tests."], "caution": "The crystal's structure or ground state is in some doubt; see the notes after the results.", "structure": {"cell": {"a": 6.365, "b": 7.522, "c": 14.049, "beta": 111.09}, "sites": [["C", "2a", 0.0432, 0, -0.0307], ["C", "2a", 0.1321, 0.0289, 0.8939], ["C", "2a", 0.1686, 0.0503, 0.069], ["C", "2a", 0.204, 0.3094, 0.5782], ["C", "2a", 0.3727, 0.4195, 0.3341], ["C", "2a", 0.3169, 0.4715, 0.6383], ["C", "2a", 0.3442, 0.1071, 0.9164], ["C", "2a", 0.3781, 0.1302, 0.0941], ["C", "2a", 0.3807, 0.175, 0.5721], ["C", "2a", 0.386, 0.0646, 0.7467], ["C", "2a", 0.4824, 0.5943, 0.3215], ["C", "2a", 0.4631, 0.1588, 0.0171], ["C", "2a", 0.447, 0.1359, 0.8402], ["H", "2a", -0.0115, 0.2621, 0.439], ["H", "2a", 0.0344, 0.9907, 0.8162], ["H", "2a", 0.0187, 0.5433, 0.6401], ["H", "2a", 0.1213, 0.4398, 1.0487], ["H", "2a", 0.0998, 0.2449, 0.6164], ["H", "2a", 0.2694, 0.3663, 0.2598], ["H", "2a", 0.2685, 0.4365, 0.3805], ["H", "2a", 0.2446, 0.9723, 0.7198], ["H", "2a", 0.1637, 0.9798, 0.5159], ["H", "2a", 0.3487, 0.6901, 0.2832], ["H", "2a", 0.5008, 0.3203, 0.3714], ["H", "2a", 0.3735, 0.7215, 0.9641], ["H", "2a", 0.4299, 0.4303, 0.714], ["H", "2a", 0.4048, 0.7214, 0.1348], ["H", "2a", 0.4167, 0.5368, 0.5993], ["H", "2a", 0.474, 0.1708, 0.1716], ["H", "2a", 0.4989, 0.2449, 0.5446], ["O", "2a", 0.0613, 0.3668, 0.4792], ["O", "2a", 0.1612, 0.6004, 0.6495], ["O", "2a", 0.2777, 1.0444, 0.497], ["Br", "2a", 0.0431, 0.0135, 0.1717]], "relaxed_in": "r²SCAN+rVV10", "starting_structure": "a measured one from the Crystallography Open Database"}, "values": {"filled_shells": {"C 2p": {"electrons_per_atom": 2.8, "centre_eV": -5.0, "lower_mark_eV": -9.2, "upper_mark_eV": -1.4}, "H 1s": {"electrons_per_atom": 0.6, "centre_eV": -5.62, "lower_mark_eV": -9.9, "upper_mark_eV": -2.7}, "O 2p": {"electrons_per_atom": 4.7, "centre_eV": -4.39, "lower_mark_eV": -8.7, "upper_mark_eV": -1.4}, "Br 4p": {"electrons_per_atom": 5.0, "centre_eV": -2.67, "lower_mark_eV": -5.8, "upper_mark_eV": -1.4}}, "shares_within_0.3_eV_of_the_valence_band_top_percent": {"C 2p": 83, "Br 4p": 11, "O 2p": 4, "H 1s": 1, "the rest": 1}, "shares_within_0.3_eV_of_the_conduction_band_bottom_percent": {"C 2p": 89, "Br 4p": 2, "H 1s": 2, "the rest": 7}, "shares_of_the_highest_filled_state_percent": {"C 2p": 82, "Br 4p": 12, "O 2p": 4, "the rest": 1}, "shares_of_the_lowest_empty_state_percent": {"C 2p": 89, "H 1s": 2, "Br 4p": 1, "the rest": 7}}, "ground_state": {"method": "r²SCAN+rVV10", "program": "our DFT code", "energy_above_hull_meV_per_atom": 189, "magnetic_order": "none"}, "notes_on_the_results": {"notes": ["The remaining notes are on the crystal's structure and ground state.", "The crystal's relaxation moved far from the starting structure.", "Its cell's a ends 10% longer than in the measured structure from which it began, which is beyond the usual error."]}, "run_times": {"this_property": ["Our DFT code, r²SCAN+rVV10 single point with density of states (68 atoms, 48 k-points, 360-point k-mesh for the density of states): 6.5 min on 16 vCPUs (Intel Xeon)."]}}